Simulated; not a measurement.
{"formula": "CaNb(PO4)2", "space_group": "C2/m", "property": "electric field gradients and quadrupole couplings", "method": {"name": "r²SCAN", "program": "dft", "known_error": "In our tests on 74 crystals, none a known magnet or with a U, 83 quadrupole couplings lay typically 10% from the measured ones, but small ones can be far off, and in four salts with nearly degenerate d orbitals Fe's Mössbauer splittings were mostly 1.6 to 3 times too large."}, "notes": ["The gradients are for atoms at rest. Vzz is the tensor's principal value of largest size. A coupling is the size of eQVzz/h, for the isotope's tabulated quadrupole moment Q (Stone, IAEA, INDC(NDS)-0833, 2021). A site's number counts its element's sites in the structure's order.", "The gradients are those of the magnetic state, whose order, uneven filling of the orbitals or slight distortion can give a site a gradient or an asymmetry that the structure's symmetry forbids. Where it makes a site's atoms differ, the largest is given. An NQR line leaves out the hyperfine field of that order, which would split it.", "The remaining notes are on the crystal's structure and ground state.", "r²SCAN can choose the wrong magnetic order, or give one to a crystal that really has none."], "caution": "Some of these results are doubtful; see the notes after them.", "structure": {"cell": {"a": 8.114, "b": 5.334, "c": 7.141, "beta": 91.82}, "sites": [["Ca", "2a", 0, 0, 0], ["Nb", "2c", 0, 0, 0.5], ["P", "4i", 0.3591, 0, 0.7352], ["O", "4i", 0.2369, 0, 0.563], ["O", "4i", 0.2766, 0, 0.9193], ["O", "8j", 0.0338, 0.26, 0.2833]], "relaxed_in": "r²SCAN", "starting_structure": "a calculated one from the Alexandria database"}, "values": {"sites": {"Ca": {"Vzz_1e21_V_per_m2": -3.77, "asymmetry": 0.88, "isotope": "43Ca", "quadrupole_coupling_size_MHz": 3.72, "highest_NQR_line_MHz": 0.73}, "Nb": {"Vzz_1e21_V_per_m2": -10.1, "asymmetry": 0.41, "Vzz_axis": "at 49° to its shortest bond (to O)", "isotope": "93Nb", "quadrupole_coupling_size_MHz": 78.1, "highest_NQR_line_MHz": 12.8}, "P": {"Vzz_1e21_V_per_m2": -3.55, "asymmetry": 0.53}, "O1": {"Vzz_1e21_V_per_m2": 8.73, "asymmetry": 0.05, "isotope": "17O", "quadrupole_coupling_size_MHz": 5.4, "highest_NQR_line_MHz": 1.62}, "O2": {"Vzz_1e21_V_per_m2": 7.84, "asymmetry": 0.34, "isotope": "17O", "quadrupole_coupling_size_MHz": 4.85, "highest_NQR_line_MHz": 1.43}, "O3": {"Vzz_1e21_V_per_m2": 9.08, "asymmetry": 0.22, "isotope": "17O", "quadrupole_coupling_size_MHz": 5.62, "highest_NQR_line_MHz": 1.67}}}, "ground_state": {"method": "r²SCAN", "program": "dft", "energy_above_hull_meV_per_atom": 48, "magnetic_order": "antiferromagnetic"}, "notes_on_the_results": {"notes": ["By Löwdin's projections, Nb's d orbitals hold 3.09 electrons, and dxy + dx²−y² − (dxz + dyz)/2 − dz² is −0.22, with z along the axis of Vzz. These counts move charge from anions to cations, so they compare only between sites with like neighbours, and to about 0.03 electron. A positive imbalance makes Vzz more positive, but uneven p orbitals, which aren't counted, often outweigh it.", "Where the asymmetry is near 1, Vzz's sign and axis say little.", "The remaining notes are on the crystal's structure and ground state.", "Without a U, the gap in r²SCAN of a compound with moments on an open d shell can be several times too narrow."]}, "run_times": {"this_property": ["r²SCAN single point with electric field gradients (24 atoms, 150 k-points, spin-polarised): 38 s on 16 vCPUs (AMD EPYC).", "r²SCAN single point (24 atoms, 150 k-points, spin-polarised): 38 s on 16 vCPUs (AMD EPYC).", "Together these used 20 vCPU-minutes."]}}